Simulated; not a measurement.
{"formula": "Pt5GeSb", "space_group": "P4/mmm", "property": "optical response and colour of a metal", "method": {"name": "r²SCAN", "program": "dft", "known_error": "In our tests on 21 metals, its reflectance near 633 nm missed the measured one by 4 percentage points in the median, but by 19 to 28 in copper, TiN and AuAl₂, and in an earlier test by 38 in VN."}, "notes": ["The spectrum is that of independent particles, without local fields or spin–orbit coupling. The free electrons' damping isn't calculated, but taken as 0.1 eV. The transitions between bands are smeared by 0.1 eV, and their lifetimes, which would smooth peaks and dips, are left out.", "A reflectance is a flat surface's at normal incidence, and the colour is that of its mirror reflection in daylight. They and ε are means over polarisations. The film is free-standing and has that mean ε, and the sunlight is AM1.5G. The sphere is far smaller than the wavelength, and a value for a range is a mean over photon energy.", "The lowest plasmon is taken as the first energy at which ε₁ rises through zero with an ε₂ under 2, or under 5 if that zero is sharp. The strongest peak of energy loss can lie far higher. Over 8 eV ε₁ often grazes zero, so the plasmon can be many eV wide, and another zero could have counted. Its energy hasn't been tested against measurement."], "structure": {"cell": {"a": 3.927, "c": 7.691}, "sites": [["Pt", "1a", 0, 0, 0], ["Pt", "4i", 0, 0.5, 0.259], ["Ge", "1c", 0.5, 0.5, 0], ["Sb", "1b", 0, 0, 0.5]], "relaxed_in": "r²SCAN", "starting_structure": "a guess, made by putting other elements into a known structure and scaling its cell"}, "values": {"unscreened_plasma_energy_of_free_electrons_eV": 4.41, "least_unscreened_plasma_energy_over_polarisations_eV": 4.07, "polarisation_of_plasmon_and_onset": "along c", "lowest_plasmon_eV": 15.18, "interband_onset_eV": null, "reflectance_percent": {"450 nm": 64, "550 nm": 61, "633 nm": 61, "650 nm": 61}, "permittivity_at_633_nm": {"ε1": 2.8, "ε2": 34}, "interband_ε2": {"0.5 eV": 28, "0.75 eV": 24, "1 eV": 25, "1.25 eV": 26, "1.5 eV": 36, "2 eV": 33, "3 eV": 15, "5 eV": 7.4}, "colour_CIELAB": {"L*": 82, "a*": 0, "b*": -2, "C*": 2}, "sunlight_absorbed_by_an_opaque_piece_percent": 40, "daylight_through_a_10_nm_film_percent": 13, "width_of_hyperbolic_range_eV": 0.0, "absorption_of_a_small_sphere_in_water_um2_per_um3": {"400 to 700 nm": 11, "700 to 1350 nm": 3.5}, "mean_interband_ε2_from_800_to_2500_nm": 26}, "ground_state": {"method": "r²SCAN", "program": "dft", "energy_above_hull_meV_per_atom": 108, "magnetic_order": "none"}, "notes_on_the_results": {"notes": ["The free electrons' plasma energy is 4.41 eV (4.1 across c and 5.0 along c). The plasmon is given for light polarised along c, where the crystal conducts best. That polarisation's ε₁ first rises through zero at 0.97 eV, but with an ε₂ of 31 that is too damped to count as a plasmon. The lowest zero that is sharp, or has little loss, is the plasmon at 15.18 eV.", "Up to 8 eV, the mean ε₂ of the transitions between bands has local peaks of 35 at 1.8 eV and 8.6 at 6.3 eV. For light polarised along c, the ε₂ of the transitions between bands is already over 1 at 0.3 eV, the lowest energy that is looked at, so no onset is given. A clear window, in which it stays under 1 just above the plasmon, is looked for only where the plasmon lies under 5 eV.", "At 633 nm, by axis, ε is 4.3 + 31i across c and −0.19 + 39i along c. Depending on the polarisation, it reflects 59% across c and 64% along c, a contrast of 5 points.", "The absorption of a small sphere of it in water has no strong, clear peak between 0.5 and 5 eV, but rises to 64 μm² per μm³ by 5 eV. The sphere's plasmon needs ε₁ near −3.5 and a small ε₂.", "From 1.96 eV to 2.39 eV, ε₁ is negative for one polarisation and positive for another, and that is the widest of several such stretches. But to count as hyperbolic it has to be larger in size than ε₂ in both, and no such range is 0.05 eV wide. Within that stretch it comes nearest at 2.15 eV, where ε is 5.0 + 30i across c and −5.9 + 35i along c.", "The remaining notes are on the crystal's structure and ground state.", "Another structure of this formula, one built by analogy in space group P4/mmm too but with its atoms arranged differently, lies 53 meV per atom below the crystal."]}, "run_times": {"this_property": ["r²SCAN single point with independent-particle optics (7 atoms, 486 k-points, 122 bands, k·p interpolation between the k-points): 2.1 min on 4 vCPUs (Intel Xeon)."]}}